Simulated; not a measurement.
{"formula": "K2PdO2", "space_group": "Immm", "property": "effective masses", "method": {"name": "r²SCAN without spin–orbit coupling or phonons, as the bare bands' conductivity masses, averaged over each edge's carriers at 300 K", "program": "The DFT code and BoltzTraP2 26.3.1"}, "notes": ["A carrier's mass is the harmonic mean over directions.", "The distance to the next band is the least at one k-point, among the states within 0.1 eV of the edge.", "Values are capped at 50 mₑ. A heavier mass is only rough, and the interpolation's noise can make it far too light.", "Coordinates of k are in the reciprocal axes of the conventional cell.", "The remaining notes are on the crystal's structure and ground state.", "In our tests on compounds of Rh, Ir, Pd, Pt or Au with oxygen or a halogen, the gap in r²SCAN was typically 30 to 50% narrower than HSE06's, which may itself be too wide."], "caution": "Some of these results are doubtful; see the notes after them.", "structure": {"cell": {"a": 3.133, "b": 6.045, "c": 8.5}, "sites": [["K", "4i", 0, 0, 0.3245], ["Pd", "2b", 0, 0.5, 0.5], ["O", "4g", 0, 0.2208, 0]], "relaxed_in": "r²SCAN", "starting_structure": "a calculated one from the Materials Project"}, "values": {"electron_mass_mₑ": 3.4, "electron_masses_by_direction_mₑ": {"along b": 1.7, "along a": 3.6, "along c": "over 50"}, "electron_density_of_states_mass_mₑ": 12, "effective_density_of_conduction_states_at_300_K_per_cm3": 1e+21, "conduction_bottom_at": "near k = (0.35, 0.5, 0)", "distance_to_the_next_conduction_band_eV": 2.47, "hole_mass_mₑ": 2.4, "hole_masses_by_direction_mₑ": {"along a": 1.0, "along b": 3.8, "along c": "over 50"}, "hole_density_of_states_mass_mₑ": 7.5, "effective_density_of_valence_states_at_300_K_per_cm3": 5.1e+20, "valence_top_at": "zone-boundary point k = (0.5, 0, 0.5)", "distance_to_the_next_valence_band_eV": 0.75}, "ground_state": {"method": "r²SCAN", "program": "dft", "energy_above_hull_meV_per_atom": 0, "magnetic_order": "none"}, "notes_on_the_results": {"notes": ["Electrons, whose edge lies at a point near k = (0.35, 0.5, 0): 1.72 mₑ along b, 3.56 along a and 67 along c, with a harmonic mean of 3.42. Their density-of-states mass, with all bands and valleys, is 11.8 mₑ. At the edge's own wavevector, the next band lies 3.10 eV higher. Among the states within 0.1 eV of the edge, that vertical distance falls to about 2.47 eV.", "Holes, whose edge lies at the zone-boundary point k = (0.5, 0, 0.5): 1.01 mₑ along a, 3.82 along b and 150 along c, with a harmonic mean of 2.38. Their density-of-states mass, with all bands and valleys, is 7.48 mₑ. At the edge's own wavevector, the next band lies 1.17 eV lower. Among the states within 0.1 eV of the edge, that vertical distance falls to about 0.75 eV.", "The gap of these bands, 1.80 eV, is well under HSE06's with spin–orbit coupling, 3.31, so their edges may be other states than the real ones, or have other shapes."], "on_the_method": {"known_error": "We have no test on bands as narrow as its electrons', whose masses depend strongly on the functional, and whose real carriers often hop as small polarons."}}, "run_times": {"this_property": ["r²SCAN single point with band energies, 6 runs (5 atoms, 135 k-points): from 5 s (bands at 2 k-points) to 11 s (bands at 320 k-points) on 4 vCPUs (AMD EPYC), summing to 56 s.", "BoltzTraP2, band interpolation and Boltzmann transport (5 atoms, 2 bands, 628 irreducible k-points): 12 s on 4 vCPUs (Intel Xeon).", "Together these used 4.5 vCPU-minutes."]}}